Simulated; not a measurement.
{"formula": "KNaGeO3", "space_group": "Pna2_1", "property": "piezoelectric response", "method": {"name": "r²SCAN, from the Berry phases and stresses of strained cells, the Born charges and the vibrations at Γ, at 0 K", "program": "dft", "known_error": "In our tests of r²SCAN on three crystals like wurtzite, d₃₃ was 2 to 20% from the measured one, and a soft crystal's coefficients, or those whose electrons' and atoms' parts largely cancel, can be much further off."}, "notes": ["The coefficients are the independent ones of one domain, in Voigt's notation, with x along a and y in the plane of a and b. e is for a held strain, and d for a free crystal. Both change sign in the inverted crystal.", "The remaining notes are on the crystal's structure and ground state.", "The gap in r²SCAN is typically 20 to 30% too narrow, by our tests."], "structure": {"cell": {"a": 6.89, "b": 10.643, "c": 4.765}, "sites": [["K", "4a", 0.1153, 0.2351, 0], ["Na", "4a", 0.1221, 0.9175, 0.0165], ["Ge", "4a", 0.1296, 0.5501, 0.9772], ["O", "4a", 0.0839, 0.531, 0.6031], ["O", "4a", 0.1341, 0.7078, 0.0444], ["O", "4a", 0.1633, 0.9614, 0.5352]], "relaxed_in": "r²SCAN", "starting_structure": "a calculated one from the Materials Project"}, "values": {"largest_longitudinal_e_C_per_m2": 1.04, "largest_longitudinal_d_pC_per_N": 17.3, "largest_shear_d_pC_per_N": 19.2, "size_of_hydrostatic_d_pC_per_N": 8.9, "largest_longitudinal_g_mV_m_per_N": 170, "largest_thickness_coupling_k2_percent": 14.9, "largest_shear_thickness_coupling_k2_percent": 13.0, "largest_clamped_film_e31f_C_per_m2": 0.74, "largest_harvesting_figure_GPa": 5.6, "e_C_per_m2": {"e15": -0.29, "e24": 0.09, "e31": -0.24, "e32": 0.31, "e33": -1.04}, "d_pC_per_N": {"d15": -6.9, "d24": 2.8, "d31": 1.4, "d32": 7.0, "d33": -17.3}, "elastic_constants_GPa": {"C11": 70.6, "C12": 35.6, "C13": 34.4, "C22": 114, "C23": 31.1, "C33": 75.6, "C44": 30.2, "C55": 41.8, "C66": 16.9}}, "ground_state": {"method": "r²SCAN", "program": "dft", "energy_above_hull_meV_per_atom": 0, "magnetic_order": "none"}, "notes_on_the_results": {"notes": ["The longitudinal e is largest in size along c, at −1.04 C/m². Of that, +0.22 comes from the electrons with the atoms held, and −1.26 from the atoms' shifts.", "A plate's most nearly longitudinal thickness vibration has a coupling k² of up to 14.9%, with the plate's normal along c. Along it, the static permittivity with the cell held is 9.3, and the stiffness against stretching is 76 GPa. A shear thickness vibration's k² is up to 13.0%, with the normal along (x, y, z) = (0.00, 0.58, 0.81). Its motion is along (x, y, z) = (0.00, 0.75, −0.66), with an e of 0.58 C/m² in size and a stiffness at zero field of 30.6 GPa. The static permittivity along that normal is 8.2.", "In a film that its substrate holds in the plane, the transverse coefficient e₃₁,f, which is the charge on its faces for a stretch in the plane, is up to 0.74 C/m² in size, with the film's normal along c. With that normal, e₃₁,f is +0.74 C/m² for a stretch along (x, y, z) = (0.00, 1.00, 0.00), against +0.23 for one across that. Of the +0.74, −0.18 comes from the electrons with the atoms held, and +0.92 from the atoms' shifts. The harvesting figure e₃₁,f²/ε is up to 5.6 GPa, with the normal along c, where the film's relative permittivity is 10.9.", "In size, the largest longitudinal d is 17.3 pC/N, along c. The largest voltage coefficient g of a plate with electrodes on its faces, which is d over the free crystal's permittivity, both along its normal, is 170 mV m/N, along c. The largest shear coefficient of any cut is 19.2 pC/N in size, with the field along (x, y, z) = (0.00, 0.56, 0.83), and the shear in a plane that contains the field. The hydrostatic coefficient, which is the polarisation that an equal pressure on all sides gives, is 8.9 pC/N in size. For a field along the polar axis, in whichever sense gives the larger result, the least of the three principal strain coefficients is −7.0 pC/N."]}, "run_times": {"this_property": ["r²SCAN DFPT Γ-point phonons, permittivity and Born charges with their ground state (24 atoms, 36 k-points, further k-points of its own for the field's response): 79 s on 16 vCPUs (AMD EPYC).", "r²SCAN single point with Berry-phase polarisation (24 atoms, 72 k-points): 61 s on 4 vCPUs (Intel Xeon).", "r²SCAN single point with Berry-phase polarisation, 6 runs (24 atoms, 72 k-points): 15 to 27 s each on 16 vCPUs (Intel Xeon), summing to 2.0 min.", "Together these used 58 vCPU-minutes."]}}